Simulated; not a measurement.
{"formula": "YIrF6", "space_group": "R-3", "property": "vacancy", "of": {"defect": "F vacancy", "charge": 0}, "method": {"name": "r²SCAN supercell, relaxed in a fixed cell", "program": "dft", "known_error": "In 25 pure metals the vacancy's energy was 0.3 eV from the measured one on average and up to 1.1 eV off, and five vacancies other than O's in compounds with a gap were 0.2 to 1.1 eV too low; no alloy or metallic compound was checked, and of magnetic compounds only two oxides, whose O vacancies were 0.3 and 0.9 eV too high."}, "notes": ["It is in a supercell of 64 atoms that repeats every 10.6 Å.", "In the compound the chemical potential of F is at most its element's, and wherever it is lower, the vacancy costs less by as much.", "Only the neutral defect was calculated, though in a crystal with a gap a charged one may cost less.", "The values leave out spin–orbit coupling.", "The remaining notes are on the crystal's structure and ground state.", "In our tests on compounds of Rh, Ir, Pd, Pt or Au with oxygen or a halogen, the gap in r²SCAN was typically 30 to 50% narrower than HSE06's, which may itself be too wide.", "With spin–orbit coupling a gap in r²SCAN is usually too narrow, so it needn't be nearer the real one than the gap without."], "structure": {"cell": {"a": 5.279, "c": 14.838}, "sites": [["Y", "3a", 0, 0, 0], ["Ir", "3b", 0, 0, 0.5], ["F", "18f", 0.0193, 0.3719, 0.2474]], "relaxed_in": "r²SCAN", "starting_structure": "a calculated one from the Alexandria database"}, "values": {"formation_energy_with_its_atom_put_in_its_element_eV": 4.98, "the_same_with_no_atom_moved_eV": 5.37, "element_as": "F₂ molecules", "change_of_net_moment_muB": 1.0}, "ground_state": {"method": "r²SCAN", "program": "dft", "energy_above_hull_meV_per_atom": 73, "magnetic_order": "none"}, "notes_on_the_results": {"notes": ["Relaxing moves the nearest atoms: 1 Ir by 0.24 Å inwards; 1 Y by 0.03 Å outwards.", "The crystal's gap in r²SCAN is 2.85 eV, and the vacancy leaves 2.0 electrons in it, about 0.4 eV above the valence band, and 1.0 empty states in it, about 1.8 eV above the valence band. Further filled levels lie up to about 0.3 eV above the valence band.", "A learned potential (PET-OMat) gave DFT its first guess, and found no other low minimum by pushing the atoms around this vacancy."]}, "run_times": {"this_property": ["The learned potential PET-OMat, relaxations of a supercell with a vacancy (63 atoms, 1 defect position): 39 s on 16 vCPUs (AMD EPYC).", "r²SCAN relaxation in a fixed cell, 3 runs (9 k-points): from 27 s (64 atoms, 5 steps) to 46 s (63 atoms, spin-polarised, 4 steps) on 16 vCPUs (AMD EPYC), summing to 1.8 min.", "r²SCAN single point, 5 runs (63 atoms, spin-polarised): from 32 s (9 k-points) to 59 s (16 k-points) on 16 vCPUs (AMD EPYC), summing to 3.3 min.", "r²SCAN single point, 2 runs (8 atoms): 4 s (72 k-points) and 4 s (128 k-points) on 4 vCPUs (AMD EPYC).", "Together these used 93 vCPU-minutes.", "Its runs, timed or not, include those on the perfect crystal, but not any shared ones behind its element's energy."]}}